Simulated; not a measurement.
{"material": "amorphous B₆₁P₂₂Ca₁₇ oxide", "nominal_atomic_percent": {"B": 23.15, "Ca": 6.45, "O": 62.05, "P": 8.35}, "how_its_cells_were_made": "The learned potential PET-MAD-S 1.6 cooled 6 melts of about 102 atoms (starting temperature 2900 to 3600 K) at 79 to 98 K/ps, with its pressure corrected to DFT's, to 45% of their starting temperature, and then to 300 K in a few ps. VASP, in r²SCAN+rVV10 without spin, then relaxed each glass's atoms and volume at 0 K. Springs kept the hot anions from pairing. So fast a quench leaves more disorder than a real glass has, and the composition may really crystallise or unmix.", "cell": "Number 2 of 6. One cell's values scatter about the glass's.", "atoms_in_the_cell": {"B": 23, "Ca": 6, "O": 63, "P": 9}, "structure": {"method": "A learned potential's quench, last relaxed in r²SCAN+rVV10 by our DFT code.", "cubic_cell_side_angstrom": 10.711, "positions_angstrom": {"B": [[6.2, 5.45, 5.14], [9.75, 6.55, 8.09], [6.73, 3.32, 6.45], [10.21, 6.14, 4.76], [1.96, 2.23, 5.93], [6.41, 10.39, 5.2], [2.72, 4.63, 7.66], [3.95, 2.19, 2.61], [7.61, 5.41, 8.3], [6.23, 7.83, 4.77], [3.93, 8.37, 4.58], [0.05, 3.92, 1.92], [5.28, 3.73, 3.62], [4.41, 10.54, 3.58], [3.75, 6.28, 5.98], [0.62, 3.87, 4.41], [9.94, 6.01, 2.26], [4.36, 2.78, 5.67], [5.97, 9.83, 1.71], [0.25, 4.37, 7.84], [3.85, 3.28, 9.38], [8.69, 3.17, 8.18], [8.2, 1.25, 6.38]], "Ca": [[1.32, 7.59, 6.95], [1.28, 10.4, 2.14], [6.67, 3.04, 0.11], [9.53, 8.46, 10.6], [4.72, 0.81, 7.86], [8.88, 8.72, 6.43]], "O": [[5.5, 0.27, 4.41], [4.88, 5.65, 5.75], [3.29, 7.53, 5.52], [10.24, 7.15, 5.62], [6.12, 4.73, 3.84], [3.61, 1.0, 3.12], [7.65, 7.13, 10.69], [9.58, 10.24, 1.46], [0.23, 0.78, 8.8], [7.66, 1.21, 0.83], [0.17, 4.96, 5.09], [2.44, 7.79, 8.87], [1.07, 1.41, 6.56], [2.24, 7.01, 0.51], [3.54, 9.14, 10.66], [4.83, 9.91, 2.33], [10.62, 7.05, 1.54], [0.74, 3.36, 0.85], [6.68, 9.03, 5.36], [3.32, 2.1, 6.26], [0.29, 0.8, 3.83], [9.16, 9.96, 4.62], [0.12, 5.69, 8.18], [8.81, 2.07, 9.18], [1.95, 1.16, 0.54], [6.46, 6.05, 8.74], [7.03, 0.48, 6.13], [9.8, 4.83, 1.56], [2.6, 0.24, 8.21], [7.77, 2.55, 7.07], [5.15, 7.37, 10.29], [5.53, 2.65, 6.4], [2.75, 3.37, 10.23], [8.52, 6.13, 7.62], [5.19, 9.42, 8.7], [2.97, 2.97, 1.96], [9.01, 0.45, 7.3], [9.94, 7.83, 8.4], [5.08, 7.84, 4.04], [3.82, 4.2, 8.33], [4.86, 2.41, 9.53], [9.57, 6.21, 3.52], [7.84, 4.15, 8.81], [0.68, 9.74, 7.02], [2.77, 5.69, 6.79], [0.23, 3.47, 3.17], [7.23, 9.94, 2.27], [1.83, 8.27, 2.66], [6.92, 6.71, 5.05], [1.59, 3.12, 5.02], [1.07, 9.14, 10.64], [9.06, 1.67, 5.31], [4.24, 3.41, 4.51], [5.23, 2.83, 2.55], [6.04, 5.17, 0.36], [5.98, 9.59, 0.32], [6.98, 4.56, 6.07], [8.81, 10.29, 9.58], [1.71, 5.68, 2.58], [8.61, 1.16, 3.06], [9.94, 3.51, 7.65], [3.54, 9.64, 4.36], [1.55, 3.92, 7.77]], "P": [[2.11, 2.62, 0.72], [9.36, 0.68, 8.78], [6.42, 6.38, 10.29], [2.22, 8.28, 10.24], [9.58, 0.63, 4.25], [1.49, 7.0, 1.95], [4.98, 8.91, 10.08], [8.32, 0.28, 1.78], [1.23, 0.27, 7.63]]}}, "density": {"method": "The volume that VASP's r²SCAN+rVV10 gave after the learned potential's quench.", "known_error": "It was 4% from the measured density (root mean square) in 45 oxide glasses and dense films.", "g_per_cm3": 2.4}, "thermal_conductivity": {"method": "Calculated by the harmonic theory of Allen and Feldman, in r²SCAN+rVV10 without spin, by our plane-wave PAW DFT code. That relaxed the cell's atoms again at its volume, to 0.003 eV/Å, and found its force constants by perturbation theory, at 500 eV and Γ. They were interpolated to 4×4×4 wavevectors, with the long-ranged forces of the Born charges. A mode's diffusivity sums its couplings to the others by the heat flux, and we gave that sum's delta function a Gaussian's standard deviation of 1.7 meV, which is four spacings of the lower half of the modes. The modes have Bose–Einstein statistics, and the structure is frozen at every temperature. Anharmonicity, the long free paths of sound waves, any electrons' heat and a film's interfaces are left out.", "known_error": "It usually reads low, and it failed its check on films. For about 55 bulk oxide glasses at room temperature, it gave a median 0.8 of the measured value, and 0.65 to 1.1 for eight in ten. About a quarter of those were measured as diffusivities, which we multiplied by our own heat capacities. For 19 oxide and nitride films the median was 0.8 too, but that range was 0.5 to 1.6, and it predicted the changes between one laboratory's films no better than assuming none. In–Zn and In–Ga–Zn oxides read 0.45 to 0.75, and no oxide of Hf or Zr could be checked. Other temperatures are nearly unchecked, and the cold values can be much lower still, as Si₃N₄'s was at 100 K.", "at_300_k_w_per_m_k": 0.694, "along_x_y_and_z_at_300_k_w_per_m_k": [0.628, 0.86, 0.593], "by_temperature_w_per_m_k": {"100 K": 0.36, "150 K": 0.479, "200 K": 0.568, "250 K": 0.637, "300 K": 0.694, "400 K": 0.78, "500 K": 0.842, "600 K": 0.885}}, "dielectric_response": {"method": "Perturbation theory in r²SCAN+rVV10 by our DFT code, on a shifted 2×2×2 mesh, with the ions' part from the harmonic modes at Γ. One soft mode can dominate that part in a cell.", "known_error": "These weren't themselves checked against measurements. In 356 oxide cells both constants were a median 2% above those of a method in VASP, whose static constant erred by about 25% against measured oxides. That one was 1.6 to 1.8 times too high for five of nine films with much La or Zr, and only 0.4 to 0.6 of the four highest measured constants, those of Nb₂O₅, SrTa₂O₆, LaLuO₃ and a bismuth borate.", "electronic_dielectric_constant": 2.41, "static_dielectric_constant": 6.13, "mean_born_charges_e": {"B": 2.33, "Ca": 2.45, "O": -1.58, "P": 3.46}}, "run_times": ["r²SCAN+rVV10 relaxation, perturbation theory with a field and Allen–Feldman sums in our DFT code (101 atoms): 448 s on 16 vCPUs (AMD EPYC)."]}